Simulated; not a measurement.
{"formula": "Li4(OH)3Br", "space_group": "P2_1/m", "property": "a calculation that gave no result", "of": {"calculation": "Bader's analysis"}, "method": {"name": "Bader's analysis, for the crystal as relaxed in r²SCAN", "program": "dft"}, "notes": ["The remaining notes are on the crystal's structure and ground state.", "The gap in r²SCAN is typically 20 to 30% too narrow, by our tests."], "structure": {"cell": {"a": 5.385, "b": 7.536, "c": 6.489, "beta": 93.14}, "sites": [["Li", "2e", 0.0732, 0.25, 0.4226], ["Li", "2e", 0.4007, 0.25, 0.19], ["Li", "4f", 0.3503, 0.5216, 0.6339], ["O", "2e", 0.7543, 0.25, 0.2669], ["O", "4f", 0.2896, 0.0552, 0.3539], ["H", "2e", 0.8351, 0.25, 0.1378], ["H", "4f", 0.1948, 0.5301, 0.272], ["Br", "2e", 0.1704, 0.25, 0.8339]], "relaxed_in": "r²SCAN", "starting_structure": "a measured one from the Crystallography Open Database"}, "ground_state": {"method": "r²SCAN", "program": "dft", "energy_above_hull_meV_per_atom": 0, "magnetic_order": "none"}, "notes_on_the_results": {"notes": ["The DFT code has no result, since this run didn't finish."]}, "run_times": {"this_calculation": ["r²SCAN single point with Bader charges, stopped by an error, 3 runs (22 atoms, 144 k-points): 45 to 51 s each on 16 vCPUs (AMD EPYC), summing to 2.4 min."]}}